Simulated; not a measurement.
{"material": "amorphous SiO₂/largely crystalline HfO₂ with an oxide layer of 50% Sr and 50% Zr", "family": "dipole layers between amorphous silica and largely crystalline hafnia", "design": {"dopant": "Zr", "codopant": "Sr", "share": 50}, "added_cations_1e14_per_cm2": {"Sr": 3.63, "Zr": 3.63}, "method": "Learned potentials made this structure. NEP89 quenched the two films, and PET-MAD relaxed them, and then, with every mass set to 25 u, melted the middle of the stack at 5000 K, held it at 3200 K for 4.5 ps, cooled it to 1400 K in 9 ps and then to 100 K, and relaxed it. r²SCAN at 500 eV (PAW, Γ point, dipole correction) then relaxed it for up to 12 steps, towards 0.12 eV/Å. Atoms tagged 0 stayed where the potentials put them, and those tagged 2 moved as one body. The undoped stacks' and crystalline oxides' values were calculated beforehand in the DFT code, with the same PAW files. A threshold shift is the vacuum step of a blank, which is the same stack with a layer of HfO₂, less this stack's.", "check_against_measurements": "This method missed its check: for six elements, differences between mean shifts were 0.32 V off, where 0.25 was allowed and predicting no change gives 0.44. That supports a large change's direction, and not its size. The other quantities are unchecked. Measured with Sr alone, in other stacks: the most negative of five caps of unknown dose (Kirsch et al., Applied Physics Letters, 2008), whose shifts were 0.25 to 0.6 V in size (Sivasubramani et al., VLSI Symposium 2007). No measured shift was compared for Zr.", "limits": "There is no silicon channel, gate metal or fixed charge, and the layer was put at the interface by hand. The potentials have no explicit long-range electrostatics. PET-MAD's energies favour large dipoles more than r²SCAN's do, so it probably exaggerates differences between layers. The slab's free faces can set its gap. The melt's height is fixed by an assumed volume for each oxide, which the added thickness mostly repeats.", "note": "This is one small glass. Its step scatters from glass to glass by 0.6 to 1.2 V, depending on the layer, so only the mean of many is a prediction. A state's shares are as the DFT code divides it among the atoms, and another division would give other shares.", "zero_of_the_shifts": "The blank only adds HfO₂ to HfO₂, which should shift nothing, yet its vacuum step lies 0.26 ± 0.05 V from that of the stack with no layer, for an unknown cause. So the zero of these shifts is unsure by about that much, and those from the blank were mostly more negative than the measured ones.", "threshold_shift_of_all_cells_V": {"mean": -0.602, "standard_error": 0.078, "cells": 128, "mean_from_the_stack_with_no_layer": -0.338}, "r2SCAN": {"vacuum_step_hafnia_less_silica_eV": -0.421, "slab_gap_eV": 4.005, "highest_filled_state_shares": {"Si": 0.0, "O": 0.96, "Hf": 0.04, "Sr": 0.0, "Zr": 0.0}, "lowest_empty_state_shares": {"Si": 0.04, "O": 0.5, "Hf": 0.28, "Sr": 0.02, "Zr": 0.17}, "threshold_shift_V": -0.983, "largest_force_left_eV_per_angstrom": 1.925, "dopants": {"Sr": {"effective_coordination_number": 6.48, "oxygen_bond_angstrom": 2.584, "share_of_its_oxygens_on_Si": 0.31, "share_of_its_oxygens_on_Hf": 0.73}, "Zr": {"effective_coordination_number": 5.16, "oxygen_bond_angstrom": 2.079, "share_of_its_oxygens_on_Si": 0.43, "share_of_its_oxygens_on_Hf": 0.61}}, "Si_O_Si_bridges": 43, "oxygens_on_one_Si": 10, "O_O_bonds": 0}, "structure_from_the_learned_potentials": {"cell_angstrom": [10.5, 10.5, 29.0], "elements": "Si O Si O O Si Si O Si O O O O Si O Si O O O O Si O Si O O Si Si Si O O O O Si O O Si O O O Si O O O Si O Si O O O O O O O Si Si O O O O O O O Si Si Si O Si O O Si O O O Hf O O O Hf Hf O Hf O O O O O O O O O O Hf O O O Hf O O O Hf O O O O O Hf O O O Hf O Hf O Hf Hf O Hf O O O O O Hf Hf O Hf Hf O O O Hf O Hf Hf O O Hf O O O Hf O Hf Hf O O O O O O O Sr Zr Zr Sr Sr Zr O O Zr O O O Sr", "tags": "00001100011011111111101000011110101011010100110101001100111000000000110012211121221212212221111111212211222122122122121112221111221221122122211111111111111111111111", "positions_angstrom": [[4.75, 7.036, 8.632], [2.42, 5.132, 5.886], [0.911, 1.338, 6.151], [9.968, 1.146, 5.382], [8.515, 0.358, 11.859], [7.33, 5.625, 9.324], [4.015, 5.354, 6.264], [6.361, 6.863, 8.842], [9.177, 10.267, 5.815], [10.352, 8.149, 9.98], [4.741, 3.367, 11.738], [8.077, 5.046, 7.984], [2.125, 3.236, 12.367], [4.512, 0.476, 11.39], [6.341, 4.478, 9.958], [0.332, 8.205, 11.528], [2.96, 4.639, 10.334], [10.065, 7.284, 12.532], [4.702, 1.034, 9.809], [2.219, 8.721, 9.298], [1.649, 4.66, 9.401], [4.184, 5.686, 7.872], [3.102, 8.301, 10.576], [8.884, 2.545, 8.097], [4.571, 6.675, 5.476], [6.017, 2.934, 6.239], [1.333, 4.062, 6.48], [7.281, 1.16, 11.226], [1.97, 7.761, 11.686], [3.038, 3.622, 17.137], [3.863, 9.533, 11.159], [9.097, 10.41, 7.455], [0.588, 3.38, 11.865], [2.568, 8.235, 5.495], [7.26, 2.704, 11.69], [8.727, 3.839, 7.123], [0.384, 9.788, 11.956], [7.196, 1.05, 9.614], [7.56, 3.459, 6.034], [8.532, 1.921, 15.484], [10.188, 4.301, 6.486], [6.629, 5.115, 12.55], [1.618, 2.688, 5.645], [0.97, 7.788, 8.848], [1.251, 6.203, 9.055], [10.025, 0.544, 11.395], [4.386, 8.223, 7.572], [0.143, 1.828, 12.114], [6.209, 0.022, 7.49], [10.017, 0.693, 9.825], [0.701, 8.116, 7.313], [10.209, 9.089, 5.294], [0.514, 3.88, 10.311], [3.349, 4.195, 11.858], [6.171, 10.5, 5.86], [0.667, 1.459, 7.75], [8.347, 5.988, 10.53], [3.458, 5.37, 12.896], [4.124, 7.171, 10.108], [5.818, 1.536, 5.399], [7.659, 10.104, 5.285], [1.819, 3.884, 8.001], [4.148, 8.184, 5.949], [5.887, 1.155, 8.6], [1.2, 8.951, 6.009], [4.926, 4.071, 5.846], [9.696, 1.158, 8.341], [5.078, 9.391, 5.359], [10.193, 4.335, 12.78], [6.222, 3.966, 11.489], [1.77, 10.483, 6.02], [5.759, 2.565, 7.809], [1.768, 7.996, 20.089], [4.288, 2.712, 23.291], [0.288, 9.715, 21.703], [5.639, 3.408, 17.591], [1.982, 9.583, 17.828], [5.318, 8.53, 17.219], [6.954, 7.962, 22.188], [9.575, 0.141, 18.72], [4.291, 6.21, 23.29], [3.145, 0.962, 23.713], [7.212, 9.242, 17.687], [5.587, 7.96, 23.66], [0.707, 2.508, 18.075], [0.29, 6.214, 21.702], [5.539, 9.714, 21.704], [10.116, 1.559, 15.514], [0.335, 4.461, 23.657], [8.064, 2.712, 21.899], [8.067, 6.212, 21.897], [5.938, 6.548, 14.277], [4.567, 9.239, 18.933], [4.86, 10.41, 16.067], [8.027, 2.331, 16.998], [0.718, 6.291, 19.411], [5.66, 6.6, 18.271], [5.241, 2.309, 15.066], [8.395, 4.462, 23.71], [7.536, 6.073, 19.185], [5.536, 2.713, 21.704], [3.146, 7.963, 23.712], [2.232, 6.041, 18.047], [7.602, 7.944, 20.034], [0.285, 2.711, 21.7], [9.54, 2.711, 23.287], [3.144, 4.462, 23.715], [1.977, 1.0, 20.055], [5.586, 4.461, 23.66], [9.543, 9.711, 23.291], [6.962, 1.112, 19.974], [9.539, 6.211, 23.288], [0.338, 0.963, 23.66], [4.111, 5.428, 17.605], [1.703, 4.462, 22.187], [2.816, 9.713, 21.9], [4.062, 1.876, 16.692], [5.539, 6.211, 21.703], [4.091, 1.582, 18.712], [5.368, 5.233, 15.668], [1.428, 4.42, 20.07], [8.397, 0.964, 23.715], [4.29, 9.712, 23.289], [6.953, 0.962, 22.189], [6.339, 8.018, 15.497], [7.014, 4.068, 16.276], [1.645, 7.821, 16.606], [6.96, 4.292, 19.988], [2.814, 2.713, 21.902], [2.817, 6.211, 21.9], [2.348, 2.89, 19.176], [5.586, 0.964, 23.662], [1.703, 0.961, 22.185], [7.885, 9.878, 19.372], [9.409, 5.407, 19.402], [8.065, 9.712, 21.906], [1.705, 7.962, 22.186], [7.591, 0.769, 14.763], [8.396, 7.959, 23.714], [0.337, 7.963, 23.658], [6.952, 4.462, 22.186], [4.06, 4.175, 19.48], [5.544, 2.826, 19.545], [2.83, 9.668, 19.611], [4.551, 7.661, 13.466], [7.898, 5.516, 17.224], [2.268, 1.292, 16.132], [0.036, 7.25, 17.73], [3.753, 7.356, 16.597], [1.563, 6.222, 15.219], [0.139, 9.381, 16.062], [9.278, 2.848, 19.553], [2.662, 7.092, 13.758], [5.644, 0.576, 14.368], [8.701, 7.908, 16.114], [1.632, 0.396, 14.029], [8.74, 5.705, 12.514], [8.232, 3.389, 14.778], [2.222, 8.727, 14.704], [0.489, 0.438, 17.238], [6.073, 0.334, 11.948], [3.897, 0.902, 12.823], [7.998, 6.482, 14.151], [0.863, 3.915, 16.022]]}, "structure_after_r2SCAN": {"cell_angstrom": [10.5, 10.5, 29.0], "elements": "Si O Si O O Si Si O Si O O O O Si O Si O O O O Si O Si O O Si Si Si O O O O Si O O Si O O O Si O O O Si O Si O O O O O O O Si Si O O O O O O O Si Si Si O Si O O Si O O O Hf O O O Hf Hf O Hf O O O O O O O O O O Hf O O O Hf O O O Hf O O O O O Hf O O O Hf O Hf O Hf Hf O Hf O O O O O Hf Hf O Hf Hf O O O Hf O Hf Hf O O Hf O O O Hf O Hf Hf O O O O O O O Sr Zr Zr Sr Sr Zr O O Zr O O O Sr", "tags": "00001100011011111111101000011110101011010100110101001100111000000000110012211121221212212221111111212211222122122122121112221111221221122122211111111111111111111111", "positions_angstrom": [[4.75, 7.036, 8.632], [2.42, 5.132, 5.886], [0.911, 1.338, 6.151], [9.968, 1.146, 5.382], [8.366, 0.401, 11.89], [7.33, 5.623, 9.318], [4.015, 5.354, 6.264], [6.361, 6.863, 8.842], [9.177, 10.267, 5.815], [10.363, 8.227, 9.972], [4.464, 3.82, 11.675], [8.077, 5.046, 7.984], [1.951, 3.157, 12.122], [4.439, 0.499, 11.28], [6.354, 4.435, 9.906], [0.241, 8.295, 11.548], [2.584, 5.036, 10.444], [9.844, 7.469, 12.537], [4.675, 1.049, 9.727], [2.312, 8.479, 9.352], [1.436, 4.718, 9.332], [4.184, 5.686, 7.872], [3.142, 8.257, 10.777], [8.884, 2.545, 8.097], [4.571, 6.675, 5.476], [6.017, 2.934, 6.239], [1.333, 4.062, 6.48], [7.108, 1.118, 11.2], [1.83, 7.762, 11.718], [2.943, 4.656, 16.637], [3.431, 9.788, 11.137], [9.097, 10.41, 7.455], [0.4, 3.448, 11.674], [2.568, 8.235, 5.495], [6.767, 2.602, 11.779], [8.727, 3.839, 7.123], [0.278, 9.897, 11.957], [7.192, 1.098, 9.596], [7.56, 3.459, 6.034], [8.484, 2.921, 15.086], [10.188, 4.301, 6.486], [6.531, 5.257, 12.414], [1.618, 2.688, 5.645], [0.97, 7.788, 8.848], [0.917, 6.161, 8.869], [9.867, 0.591, 11.395], [4.386, 8.223, 7.572], [-0.172, 1.973, 12.058], [6.209, 0.022, 7.49], [9.928, 0.697, 9.829], [0.701, 8.116, 7.313], [10.209, 9.089, 5.294], [0.32, 3.782, 10.096], [3.004, 4.424, 11.906], [6.171, 10.5, 5.86], [0.667, 1.459, 7.75], [8.334, 5.994, 10.53], [2.687, 5.348, 13.209], [4.247, 7.259, 10.145], [5.818, 1.536, 5.399], [7.659, 10.104, 5.285], [1.819, 3.884, 8.001], [4.148, 8.184, 5.949], [5.887, 1.155, 8.6], [1.2, 8.951, 6.009], [4.926, 4.071, 5.846], [9.696, 1.158, 8.341], [5.078, 9.391, 5.359], [10.259, 4.612, 12.544], [6.025, 4.087, 11.454], [1.77, 10.483, 6.02], [5.759, 2.565, 7.809], [1.635, 9.186, 19.524], [4.169, 3.864, 22.691], [0.169, 10.868, 21.103], [5.57, 4.51, 16.997], [1.993, 10.637, 17.276], [5.173, 9.54, 16.728], [6.835, 9.114, 21.588], [9.411, 1.158, 18.086], [4.172, 7.362, 22.69], [3.026, 2.114, 23.113], [7.087, 10.181, 17.043], [5.468, 9.112, 23.061], [0.644, 3.521, 17.513], [0.171, 7.366, 21.102], [5.42, 10.866, 21.104], [10.046, 2.528, 15.146], [0.216, 5.614, 23.058], [7.945, 3.864, 21.299], [7.948, 7.364, 21.298], [5.764, 7.65, 13.86], [4.548, 10.242, 18.426], [4.671, 11.382, 15.777], [7.974, 3.554, 16.511], [0.638, 7.421, 18.897], [5.543, 7.671, 17.674], [5.266, 3.083, 14.583], [8.276, 5.614, 23.11], [7.451, 7.192, 18.64], [5.417, 3.865, 21.104], [3.027, 9.115, 23.112], [2.325, 7.405, 17.662], [7.473, 9.083, 19.45], [0.166, 3.863, 21.1], [9.421, 3.863, 22.687], [3.025, 5.615, 23.115], [1.864, 2.077, 19.446], [5.467, 5.613, 23.06], [9.424, 10.863, 22.691], [6.86, 2.24, 19.346], [9.42, 7.363, 22.688], [0.219, 2.115, 23.06], [3.998, 6.434, 17.13], [1.584, 5.614, 21.587], [2.697, 10.865, 21.3], [4.027, 2.908, 16.136], [5.42, 7.364, 21.103], [4.028, 2.65, 18.194], [5.172, 6.261, 15.141], [1.331, 5.542, 19.434], [8.278, 2.116, 23.115], [4.171, 10.864, 22.689], [6.834, 2.114, 21.589], [6.064, 9.449, 14.61], [6.956, 5.217, 15.641], [1.495, 8.872, 16.178], [6.853, 5.424, 19.4], [2.694, 3.865, 21.302], [2.698, 7.363, 21.301], [2.258, 3.965, 18.607], [5.467, 2.116, 23.062], [1.584, 2.113, 21.586], [7.707, 10.968, 18.739], [9.304, 6.545, 18.871], [7.946, 10.864, 21.307], [1.586, 9.114, 21.586], [7.629, 1.632, 14.552], [8.277, 9.111, 23.114], [0.218, 9.115, 23.059], [6.833, 5.614, 21.586], [3.973, 5.266, 18.927], [5.488, 3.92, 18.951], [2.805, 10.78, 19.074], [4.251, 7.733, 12.516], [7.761, 6.629, 16.692], [2.239, 2.309, 15.549], [-0.109, 8.374, 17.251], [3.742, 8.261, 15.729], [1.323, 6.932, 15.234], [0.144, 10.404, 15.533], [9.179, 4.014, 18.924], [2.585, 7.394, 13.837], [5.712, 1.215, 14.102], [8.645, 8.996, 15.458], [1.704, 0.968, 13.631], [8.563, 5.815, 12.524], [8.214, 4.331, 14.21], [1.952, 9.201, 14.119], [0.461, 1.499, 16.765], [5.974, 0.093, 11.771], [4.043, 1.275, 12.635], [7.617, 7.054, 13.925], [0.976, 4.572, 15.156]]}, "run_times": ["melt and quench of 2 cells with the learned potential PET-MAD, 64 runs (164 atoms): 3,184 to 4,962 s each on 4 vCPUs (AMD EPYC, Intel Xeon).", "r²SCAN relaxation, 128 runs (164 atoms): 120 to 1,260 s each on 16 vCPUs (AMD EPYC, Intel Xeon).", "HSE06 single point, 4 runs (164 atoms): 461 to 1,024 s each on 16 vCPUs (AMD EPYC, Intel Xeon)."]}